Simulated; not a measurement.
{"material": "amorphous SiO₂/largely crystalline HfO₂ with an oxide layer of 50% Bi and 50% Zr", "family": "dipole layers between amorphous silica and largely crystalline hafnia", "design": {"dopant": "Bi", "codopant": "Zr", "share": 50}, "added_cations_1e14_per_cm2": {"Bi": 3.63, "Zr": 3.63}, "method": "Learned potentials made this structure. NEP89 quenched the two films, and PET-MAD relaxed them, and then, with every mass set to 25 u, melted the middle of the stack at 5000 K, held it at 3200 K for 4.5 ps, cooled it to 1400 K in 9 ps and then to 100 K, and relaxed it. r²SCAN at 500 eV (PAW, Γ point, dipole correction) then relaxed it for up to 12 steps, towards 0.12 eV/Å. Atoms tagged 0 stayed where the potentials put them, and those tagged 2 moved as one body. The undoped stacks' and crystalline oxides' values were calculated beforehand in the DFT code, with the same PAW files. A threshold shift is the vacuum step of a blank, which is the same stack with a layer of HfO₂, less this stack's.", "check_against_measurements": "This method missed its check: for six elements, differences between mean shifts were 0.32 V off, where 0.25 was allowed and predicting no change gives 0.44. That supports a large change's direction, and not its size. The other quantities are unchecked. No measured shift was compared for Bi. No measured shift was compared for Zr.", "limits": "There is no silicon channel, gate metal or fixed charge, and the layer was put at the interface by hand. The potentials have no explicit long-range electrostatics. PET-MAD's energies favour large dipoles more than r²SCAN's do, so it probably exaggerates differences between layers. The slab's free faces can set its gap. The melt's height is fixed by an assumed volume for each oxide, which the added thickness mostly repeats.", "note": "This is one small glass. Its step scatters from glass to glass by 0.6 to 1.2 V, depending on the layer, so only the mean of many is a prediction. A state's shares are as the DFT code divides it among the atoms, and another division would give other shares.", "zero_of_the_shifts": "The blank only adds HfO₂ to HfO₂, which should shift nothing, yet its vacuum step lies 0.26 ± 0.05 V from that of the stack with no layer, for an unknown cause. So the zero of these shifts is unsure by about that much, and those from the blank were mostly more negative than the measured ones.", "threshold_shift_of_all_cells_V": {"mean": -0.333, "standard_error": 0.068, "cells": 127, "mean_from_the_stack_with_no_layer": -0.069}, "r2SCAN": {"vacuum_step_hafnia_less_silica_eV": -1.423, "slab_gap_eV": 3.469, "highest_filled_state_shares": {"Si": 0.0, "O": 0.94, "Hf": 0.06, "Bi": 0.0, "Zr": 0.0}, "lowest_empty_state_shares": {"Si": 0.01, "O": 0.43, "Hf": 0.08, "Bi": 0.46, "Zr": 0.02}, "threshold_shift_V": 0.031, "largest_force_left_eV_per_angstrom": 0.112, "dopants": {"Bi": {"effective_coordination_number": 3.47, "oxygen_bond_angstrom": 2.17, "share_of_its_oxygens_on_Si": 0.64, "share_of_its_oxygens_on_Hf": 0.36}, "Zr": {"effective_coordination_number": 5.15, "oxygen_bond_angstrom": 2.07, "share_of_its_oxygens_on_Si": 0.26, "share_of_its_oxygens_on_Hf": 0.68}}, "Si_O_Si_bridges": 40, "oxygens_on_one_Si": 16, "O_O_bonds": 0}, "structure_from_the_learned_potentials": {"cell_angstrom": [10.5, 10.5, 29.0], "elements": "Si O O O O O O O O O Si Si O Si O O O O O Si O O Si Si Si O O Si O O O O O Si Si Si Si O O O Si O Si O O Si O Si O O O O O O O Si Si O O Si O Si Si O O Si O O O O O Si Hf Hf O Hf Hf O O O Hf O Hf O O O O O O O O O O O Hf Hf O O O O O O O O O O O Hf O O O Hf O Hf Hf O Hf O O Hf O Hf Hf O O Hf O O Hf O O Hf Hf O Hf O O O Hf O Hf O O Hf Bi O O Bi Zr O O O O O O O O O O O Bi Zr Bi Zr Zr O", "tags": "0100100000001111101000011001101000111101010101101010101100100110000111101112121222122222222111221122211212211212121112121222111221112121111212211111111111111111111111", "positions_angstrom": [[1.001, 0.464, 6.084], [0.431, 3.928, 10.948], [0.733, 9.462, 5.457], [10.414, 1.648, 5.743], [0.608, 9.641, 10.148], [9.079, 9.995, 8.421], [3.467, 5.588, 7.296], [7.79, 6.24, 5.096], [2.524, 7.428, 5.471], [0.857, 7.606, 7.409], [3.625, 1.691, 6.548], [9.263, 5.832, 5.679], [10.31, 1.569, 20.047], [4.597, 8.328, 10.622], [2.309, 2.168, 11.48], [6.336, 3.913, 11.363], [7.341, 6.523, 11.444], [1.061, 4.887, 7.646], [2.676, 8.626, 14.176], [0.24, 6.236, 8.039], [2.949, 3.075, 7.034], [9.174, 3.035, 7.776], [0.988, 7.881, 5.807], [7.594, 4.946, 11.147], [1.412, 2.809, 10.297], [4.939, 6.402, 5.148], [7.831, 2.153, 5.718], [8.985, 9.727, 16.833], [0.217, 6.445, 9.62], [4.55, 7.909, 7.228], [5.141, 1.76, 10.138], [6.599, 3.22, 7.776], [0.977, 0.293, 7.69], [2.572, 4.368, 7.909], [6.479, 2.301, 10.961], [0.076, 0.167, 9.014], [10.228, 3.856, 12.386], [7.61, 8.935, 10.249], [10.41, 6.859, 5.086], [5.641, 8.521, 11.861], [3.802, 6.824, 6.263], [7.754, 2.278, 9.925], [9.294, 2.764, 6.152], [8.012, 4.795, 9.569], [5.089, 1.95, 5.88], [7.195, 8.136, 11.624], [2.478, 3.698, 9.396], [7.906, 3.385, 8.753], [0.408, 1.673, 9.646], [3.947, 0.714, 7.781], [3.271, 7.913, 11.457], [9.305, 6.053, 7.303], [6.86, 1.389, 12.192], [6.349, 5.993, 7.258], [0.53, 4.581, 13.587], [10.339, 1.437, 14.162], [7.565, 9.588, 8.752], [6.233, 4.165, 5.321], [8.044, 8.747, 12.832], [6.339, 5.727, 5.651], [6.504, 0.295, 8.526], [4.965, 0.543, 9.049], [2.593, 7.498, 12.94], [2.498, 0.951, 5.636], [7.126, 8.416, 7.733], [6.422, 2.822, 6.189], [9.533, 4.225, 5.426], [8.756, 4.534, 12.211], [5.345, 7.332, 9.539], [5.786, 7.193, 18.018], [4.363, 9.769, 9.896], [5.906, 7.376, 7.963], [3.397, 0.387, 18.393], [6.834, 7.594, 16.433], [2.289, 9.105, 17.786], [8.703, 7.024, 23.485], [5.306, 8.334, 19.725], [1.7, 8.279, 21.901], [1.691, 1.281, 18.254], [1.703, 0.304, 22.095], [3.452, 9.691, 22.384], [5.202, 8.279, 21.903], [6.997, 5.531, 18.837], [10.455, 5.875, 23.908], [3.452, 3.068, 23.856], [8.702, 5.552, 22.099], [10.452, 8.314, 23.857], [5.201, 3.028, 21.899], [6.948, 3.067, 23.855], [6.952, 8.317, 23.86], [3.454, 0.628, 23.909], [8.509, 3.786, 18.126], [6.857, 1.744, 19.454], [7.569, 5.782, 16.745], [3.452, 4.439, 22.384], [10.452, 9.689, 22.387], [1.663, 4.02, 18.178], [4.271, 1.42, 13.77], [10.453, 3.066, 23.854], [6.951, 0.627, 23.914], [1.703, 3.029, 21.899], [7.588, 9.45, 15.922], [6.957, 4.127, 20.304], [3.453, 5.877, 23.912], [3.387, 4.209, 20.242], [8.701, 8.279, 21.903], [5.204, 0.303, 22.095], [10.386, 5.171, 18.396], [4.801, 1.917, 17.822], [5.201, 5.553, 22.096], [6.804, 6.961, 20.222], [6.952, 9.69, 22.389], [5.171, 4.573, 18.431], [1.704, 7.024, 23.483], [6.612, 0.727, 17.748], [8.986, 0.638, 14.434], [5.079, 2.973, 19.742], [8.701, 0.303, 22.1], [8.611, 8.45, 17.812], [5.203, 1.774, 23.483], [3.62, 7.078, 19.71], [8.702, 1.775, 23.484], [5.202, 7.024, 23.485], [6.951, 5.878, 23.909], [3.473, 9.555, 20.158], [4.323, 5.572, 15.079], [5.317, 9.768, 18.138], [10.453, 0.627, 23.91], [1.703, 1.776, 23.482], [10.379, 4.095, 20.175], [1.274, 6.552, 18.857], [1.835, 8.306, 19.646], [6.951, 4.44, 22.384], [6.538, 1.645, 15.933], [10.453, 4.44, 22.384], [3.498, 1.698, 20.012], [10.341, 5.209, 16.41], [7.035, 9.48, 20.215], [8.599, 8.182, 19.845], [1.705, 5.554, 22.093], [8.724, 2.617, 19.862], [3.448, 8.318, 23.854], [8.701, 3.028, 21.901], [1.565, 2.578, 19.741], [7.829, 3.799, 15.917], [8.638, 0.585, 17.644], [10.466, 8.995, 20.14], [7.094, 0.012, 13.801], [4.511, 2.189, 15.561], [3.27, 6.145, 13.504], [0.124, 2.474, 15.397], [1.037, 7.396, 12.564], [8.945, 6.289, 19.209], [10.115, 2.284, 12.797], [3.321, 0.498, 16.188], [3.142, 3.674, 15.287], [3.187, 5.988, 16.601], [5.603, 7.108, 15.053], [1.22, 0.512, 14.073], [5.718, 4.064, 15.343], [10.243, 7.908, 11.021], [1.149, 4.155, 15.402], [2.873, 0.502, 12.516], [1.903, 9.65, 15.766], [3.213, 5.475, 18.563], [10.444, 9.558, 16.192]]}, "structure_after_r2SCAN": {"cell_angstrom": [10.5, 10.5, 29.0], "elements": "Si O O O O O O O O O Si Si O Si O O O O O Si O O Si Si Si O O Si O O O O O Si Si Si Si O O O Si O Si O O Si O Si O O O O O O O Si Si O O Si O Si Si O O Si O O O O O Si Hf Hf O Hf Hf O O O Hf O Hf O O O O O O O O O O O Hf Hf O O O O O O O O O O O Hf O O O Hf O Hf Hf O Hf O O Hf O Hf Hf O O Hf O O Hf O O Hf Hf O Hf O O O Hf O Hf O O Hf Bi O O Bi Zr O O O O O O O O O O O Bi Zr Bi Zr Zr O", "tags": "0100100000001111101000011001101000111101010101101010101100100110000111101112121222122222222111221122211212211212121112121222111221112121111212211111111111111111111111", "positions_angstrom": [[1.001, 0.464, 6.084], [0.337, 3.916, 10.874], [0.733, 9.462, 5.457], [10.414, 1.648, 5.743], [0.612, 9.668, 10.151], [9.079, 9.995, 8.421], [3.467, 5.588, 7.296], [7.79, 6.24, 5.096], [2.524, 7.428, 5.471], [0.857, 7.606, 7.409], [3.625, 1.691, 6.548], [9.263, 5.832, 5.679], [9.926, 1.18, 19.683], [4.543, 8.278, 10.548], [2.231, 2.146, 11.442], [6.212, 4.0, 11.231], [7.303, 6.524, 11.359], [1.061, 4.887, 7.646], [2.528, 8.359, 13.92], [0.24, 6.236, 8.039], [2.949, 3.075, 7.034], [9.174, 3.035, 7.776], [0.988, 7.881, 5.807], [7.531, 4.954, 11.078], [1.361, 2.824, 10.26], [4.939, 6.402, 5.148], [7.831, 2.153, 5.718], [8.641, 9.468, 16.563], [0.204, 6.443, 9.611], [4.55, 7.909, 7.228], [5.106, 1.744, 10.124], [6.599, 3.22, 7.776], [0.977, 0.293, 7.69], [2.572, 4.368, 7.909], [6.398, 2.374, 10.943], [0.065, 0.176, 9.004], [10.111, 3.779, 12.299], [7.519, 8.983, 10.261], [10.41, 6.859, 5.086], [5.536, 8.451, 11.829], [3.802, 6.824, 6.263], [7.711, 2.304, 9.948], [9.294, 2.764, 6.152], [8.02, 4.809, 9.526], [5.089, 1.95, 5.88], [7.105, 8.108, 11.599], [2.462, 3.705, 9.395], [7.906, 3.385, 8.753], [0.359, 1.685, 9.605], [3.947, 0.714, 7.781], [3.16, 7.827, 11.244], [9.305, 6.053, 7.303], [6.766, 1.644, 12.293], [6.349, 5.993, 7.258], [0.436, 4.448, 13.497], [10.118, 1.287, 13.964], [7.565, 9.588, 8.752], [6.233, 4.165, 5.321], [7.953, 8.666, 12.82], [6.339, 5.727, 5.651], [6.504, 0.295, 8.526], [4.966, 0.532, 9.038], [2.464, 7.277, 12.664], [2.498, 0.951, 5.636], [7.126, 8.416, 7.733], [6.422, 2.822, 6.189], [9.533, 4.225, 5.426], [8.643, 4.487, 12.166], [5.342, 7.288, 9.513], [5.413, 6.887, 17.529], [4.359, 9.744, 9.859], [5.906, 7.376, 7.963], [2.978, 0.042, 17.986], [6.53, 7.283, 16.009], [1.86, 8.758, 17.369], [8.247, 6.635, 23.022], [4.856, 7.97, 19.262], [1.243, 7.889, 21.438], [1.252, 0.908, 17.833], [1.246, -0.085, 21.633], [2.996, 9.302, 21.922], [4.746, 7.89, 21.44], [6.549, 5.17, 18.378], [9.999, 5.485, 23.446], [2.996, 2.678, 23.393], [8.246, 5.163, 21.636], [9.996, 7.925, 23.395], [4.744, 2.639, 21.436], [6.492, 2.677, 23.392], [6.495, 7.928, 23.397], [2.997, 0.238, 23.446], [8.084, 3.404, 17.686], [6.404, 1.356, 19.094], [7.201, 5.445, 16.341], [2.996, 4.05, 21.922], [9.996, 9.3, 21.924], [1.224, 3.669, 17.667], [4.097, 0.946, 13.457], [9.997, 2.677, 23.391], [6.495, 0.238, 23.451], [1.246, 2.64, 21.437], [7.138, 9.31, 15.756], [6.494, 3.76, 19.833], [2.997, 5.488, 23.449], [2.914, 3.848, 19.767], [8.245, 7.89, 21.44], [4.748, -0.086, 21.632], [9.911, 4.832, 18.002], [4.431, 1.554, 17.415], [4.745, 5.164, 21.633], [6.327, 6.591, 19.763], [6.496, 9.3, 21.926], [4.71, 4.234, 17.965], [1.248, 6.635, 23.02], [6.222, 0.324, 17.379], [8.693, 0.641, 14.312], [4.668, 2.613, 19.284], [8.245, -0.087, 21.637], [8.322, 8.062, 17.375], [4.747, 1.385, 23.02], [3.189, 6.727, 19.22], [8.246, 1.386, 23.022], [4.745, 6.635, 23.022], [6.494, 5.489, 23.446], [3.012, 9.186, 19.728], [4.034, 5.196, 14.671], [4.849, 9.426, 17.734], [9.997, 0.238, 23.447], [1.247, 1.387, 23.02], [9.944, 3.684, 19.713], [0.837, 6.175, 18.456], [1.378, 7.951, 19.198], [6.494, 4.051, 21.921], [6.258, 1.371, 15.615], [9.997, 4.051, 21.921], [3.076, 1.347, 19.582], [9.89, 4.921, 16.051], [6.594, 9.111, 19.733], [8.153, 7.81, 19.402], [1.249, 5.165, 21.63], [8.315, 2.165, 19.398], [2.992, 7.929, 23.392], [8.245, 2.639, 21.438], [1.13, 2.21, 19.296], [7.567, 3.474, 15.459], [8.285, 0.251, 17.502], [10.016, 8.628, 19.706], [6.823, -0.021, 13.628], [4.2, 1.862, 15.191], [3.14, 5.874, 13.062], [0.062, 2.224, 15.206], [0.898, 7.185, 12.344], [8.484, 5.912, 18.838], [9.934, 2.19, 12.625], [2.928, 0.207, 15.816], [2.91, 3.301, 14.778], [2.654, 5.495, 16.093], [5.304, 6.74, 14.661], [0.865, 0.208, 13.736], [5.435, 3.724, 14.946], [10.129, 7.92, 10.922], [0.991, 3.971, 15.324], [2.559, 0.276, 12.197], [1.528, 9.371, 15.384], [2.765, 5.115, 18.136], [10.041, 9.317, 15.819]]}, "run_times": ["melt and quench of 2 cells with the learned potential PET-MAD, 64 runs (166 atoms): 2,964 to 5,564 s each on 4 vCPUs (AMD EPYC).", "r²SCAN relaxation, 128 runs (166 atoms): 110 to 725 s each on 16 vCPUs (AMD EPYC, Intel Xeon).", "HSE06 single point, 4 runs (166 atoms): 494 to 808 s each on 16 vCPUs (AMD EPYC, Intel Xeon)."]}